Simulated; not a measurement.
{"formula": "La2Au2Zn3", "space_group": "C2/m", "property": "Bader charges", "method": {"name": "r²SCAN, with Bader's analysis of the density", "program": "our DFT code", "known_error": "In our tests on over 100 crystals, our DFT code's and VASP's mean charges of an element differed by 0.01 e in the median, and by about 0.3 e at most, in perchlorates, where our DFT code's match a calculation with all the electrons."}, "notes": ["Sites are numbered by element in the order of the structure's list, and are given only where an element's atoms differ by 0.05 e or more.", "A Bader charge is not an oxidation state: in a salt it's usually smaller, and in an alloy it also counts how the atoms share the space.", "Our own script averages the atoms' charges, and gives any maximum of the density on a bond between two like atoms of a non-metal or metalloid to those atoms.", "Electrons between the atoms, as in an electride, count as an atom's unless the density has a maximum there.", "The values leave out spin–orbit coupling."], "structure": {"cell": {"a": 10.181, "b": 4.745, "c": 6.634, "beta": 107.3}, "sites": [["La", "4i", 0.3575, 0, 0.2255], ["Au", "4i", 0.3341, 0, 0.7363], ["Zn", "2a", 0, 0, 0], ["Zn", "4i", 0.0931, 0, 0.4068]], "relaxed_in": "r²SCAN", "starting_structure": "a calculated one from the Alexandria database"}, "values": {"mean_charges_e": {"La": 1.48, "Au": -1.25, "Zn": -0.16}, "charges_of_unlike_sites_e": {"Zn1": -0.27, "Zn2": -0.1}, "mean_basin_volumes_Å3": {"La": 22.5, "Au": 27.1, "Zn": 17.9}}, "ground_state": {"method": "r²SCAN", "program": "our DFT code", "energy_above_hull_meV_per_atom": 50, "magnetic_order": "none"}, "run_times": {"this_property": ["Our DFT code, r²SCAN single point with Bader charges (7 atoms, 576 k-points): 52 s on 4 vCPUs (AMD EPYC)."]}}